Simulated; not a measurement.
{"molecule": "Ga(C5Me5)", "what": "How (pentamethylcyclopentadienyl)gallium ionises, takes up an electron and breaks into ions, in the gas", "formula": "C10H15Ga", "ligands": {"C5Me5": "pentamethylcyclopentadienyl"}, "about": "Each species is calculated as one molecule in vacuum, in its lowest form found. Molecules are chosen to fill series, and some have never been made.", "series": ["The ions of M(C5Me5), in the gas", "The ions of GaX, in the gas", "The ions of Ga(C5Me5)Meₙ, in the gas", "Ions by the loss of C5Me5 from M(C5Me5), in the gas", "Ions by the loss of X from GaX, in the gas", "Ions by the loss of C5Me5 from Ga(C5Me5)Meₙ, in the gas"], "method": {"program": "PySCF 2.15.1, with density fitting. Our own code converges most of its orbitals, by direct minimisation, moves the atoms, and does some of its sums in a faster order.", "structures": "Relaxed in ωB97X-D3(BJ) and def2-TZVP (def2-SVP on C and H past 12 atoms), with core potentials beyond Kr, and with diffuse s and p functions for an anion. Differences of its forces gave the harmonic vibrations. Hirshfeld's charges and spins rest on spherical, spin-restricted Hartree–Fock atoms in their ground configurations, with fractional fillings.", "search": "A neutral's shapes, conformers and spins were searched with the learned potential OrbMol-v2, and then with DFT. Each ion was relaxed in its likely spins, first in def2-SVP, from the neutral's structure, from forms that the potential proposed and, with up to 8 atoms, from stretched and bent ones. It's the lowest form that any start reached, even if its bonds changed. Other isomers weren't searched for, and may lie lower.", "energies": "Differences of single points on those structures, with all electrons and scalar relativity (X2C), in x2c-TZVPPall with diffuse s, p and d functions (on H, x2c-TZVPall with a diffuse s). Each electronic state is the lowest found in ωB97X-D3(BJ), and the other methods start from it. Open shells are unrestricted, and so is a singlet where that was found to lower it. The main method is ωB97M-V, whose VV10 term is added after convergence, and B2GP-PLYP is a double hybrid. Each species has the spin that is lowest in ωB97M-V, unless all three other functionals put another lower. PBE0, and r²SCAN more so, tend to spread a hole or an extra electron too widely, which makes such ions too stable. An anion counts only if it holds its electron, in ωB97M-V and at its own structure, since the energy of one that doesn't depends on the basis.", "shared_terms": "Every method's value includes the same spin–orbit shift, from two-component X2C with Boettger's screening, in a split-valence basis, with 30% exact and 70% non-collinear Slater exchange, whose spin part is scaled where a transition metal's spin would otherwise change. In tests that scaling itself lowered a state by up to 0.14 eV (2% of an ionisation energy), and which states had it isn't recorded. The shift can also miss much of a degenerate level's lowering, which matters most in small radicals of heavy metals. Adiabatic values and thresholds are for 0 K, with the same unscaled zero-point energies. Vertical ones have none. An affinity is positive where the anion lies below the neutral.", "neutrals_whose_search_was_refined_in_PBE0-D3(BJ)_in_dft": ["Ga(C5Me5)", "C5Me5"]}, "checks_against_measurements": ["On 58 measured vertical ionisation energies of main-group molecules (all closed-shell, and mostly halides, hydrides and organics), ωB97M-V is off by a mean of 0.14 eV (1.3%), which passes the limit of 3% that was set beforehand, as do its trends. It had no case like this one, so this counts as unchecked.", "On 34 measured adiabatic ionisation energies of main-group molecules (mostly small hydrides, halides and alkyls, and none of Ga, In, Sn or Zn), ωB97M-V is off by a mean of 0.16 eV (1.6%), which passes the limit of 3% that was set beforehand, as do its trends. It had no case like this one, so this counts as unchecked.", "On 16 measured thresholds of dissociative ionisation (of halomethanes, three hydrides and three carbonyls), ωB97M-V is off by a mean of 0.25 eV (2.1%), which passes the limit of 3% that was set beforehand, as do its trends. It had no case like this one, so this counts as unchecked.", "Vertical affinities and the other thresholds have no check of their own."], "check_of_the_search": "120 of these molecules, of up to 25 atoms, were drawn at random and calculated again from other starts, with twice the search. Of 63 main-group ones, 59 kept their ionisation energies and adiabatic affinity within 0.05 eV (about 0.5% of an ionisation energy), and in 1 a value changed by over 0.2 eV or only one search found the ion. Of 57 with a transition metal, 54 kept their ionisation energies and adiabatic affinity within 0.05 eV (about 0.5% of an ionisation energy), and in none a value changed by over 0.2 eV or only one search found the ion.", "check_in_a_second_code": "Psi4 1.11 repeated ωB97M-V's single points for 56 small molecules drawn at random, from its own first guess and with no search for the electronic state. Of 99 adiabatic ionisation energies and affinities, 88 agree within 0.02 eV (about 0.2% of an ionisation energy, or 1% of an affinity), and 9 differ by over 0.1 eV. In 8 of those Psi4's total energies are the higher, as they would be if it stopped in a higher state. The median difference is 0.3 meV. ", "doubts": ["One determinant may give only part of the spin–orbit lowering of the free Ga⁻, so thresholds that produce it may be too high.", "Some of these results are doubtful; see the notes after them."], "ionisation": {"vertical_ionisation_energy": {"eV": {"ωB97M-V": 7.68, "PBE0-D3(BJ)": 7.61, "r²SCAN-D4": 7.56, "B2GP-PLYP-D3(BJ)": 7.76}, "agreement": "They agree on its sign, and span 0.20 eV (3% of ωB97M-V's).", "of_which_eV": {"spin–orbit": -0.01}}, "adiabatic_ionisation_energy": {"eV": {"ωB97M-V": 7.16, "PBE0-D3(BJ)": 7.02, "r²SCAN-D4": 7.09, "B2GP-PLYP-D3(BJ)": 7.17}, "agreement": "They agree on its sign, and span 0.15 eV (2% of ωB97M-V's).", "of_which_eV": {"zero-point": -0.08, "spin–orbit": 0.0}}, "the_ion's_relaxation_from_the_neutral's_structure_in_ωB97M-V_eV": -0.45, "the_orbital_that_is_emptied_in_ωB97M-V": {"percent_on": {"C 2p": 81, "H 1s": 10, "Ga 4p": 7}, "rms_radius_Å": 2.0, "without_that_electron_it_is_a": "doublet"}}, "attachment": {"notes": ["At the neutral's structure, Ga(C5Me5)⁻ isn't bound in these calculations, so no vertical affinity is given.", "The lowest form found of Ga(C5Me5)⁻ doesn't hold its electron in ωB97M-V."]}, "breaking": {"a_threshold_is": "The least energy that an electron has to bring, for two parts at rest in their lowest forms. An ion can appear later than that, since no barrier or rate of breaking is calculated, and attachment happens only at the molecule's resonances, which aren't calculated either. A negative threshold means that the step gives out energy. To break a bond into neutrals or an ion pair, an electron usually has to excite the molecule first, which can take several eV more than the energy given. Only the breaks that are listed were calculated, and another, such as one within a ligand or the loss of H2 or HX, may need less.", "breaks": [{"parts": [{"species": "Ga", "name": "gallium atom", "spins": {"Ga": "doublet", "Ga⁺": "singlet", "Ga⁻": "triplet"}, "in_ωB97M-V_eV": {"adiabatic ionisation energy": 5.92, "adiabatic electron affinity": 0.18}}, {"species": "C5Me5", "name": "pentamethylcyclopentadienyl radical", "spins": {"C5Me5": "doublet", "C5Me5⁺": "triplet", "C5Me5⁻": "singlet"}, "in_ωB97M-V_eV": {"adiabatic ionisation energy": 6.84, "adiabatic electron affinity": 1.26}}], "thresholds": [{"bond dissociation energy at 0 K": "Ga(C5Me5) → Ga + C5Me5", "eV": {"ωB97M-V": 3.34, "PBE0-D3(BJ)": 3.29, "r²SCAN-D4": 3.28, "B2GP-PLYP-D3(BJ)": 3.55}, "agreement": "They agree on its sign, and span 0.27 eV (8% of ωB97M-V's).", "of_which_eV": {"zero-point": -0.11, "spin–orbit": -0.07}}, {"dissociative ionisation": "e⁻ + Ga(C5Me5) → Ga⁺ + C5Me5 + 2 e⁻", "eV": {"ωB97M-V": 9.25, "PBE0-D3(BJ)": 9.33, "r²SCAN-D4": 9.44, "B2GP-PLYP-D3(BJ)": 9.49}, "agreement": "They agree on its sign, and span 0.24 eV (3% of ωB97M-V's).", "of_which_eV": {"zero-point": -0.11, "spin–orbit": 0.0}, "dissociation_energy_of_Ga(C5Me5)⁺_into_these_in_ωB97M-V_eV": 2.1}, {"dissociative ionisation": "e⁻ + Ga(C5Me5) → Ga + C5Me5⁺ + 2 e⁻", "eV": {"ωB97M-V": 10.18, "PBE0-D3(BJ)": 9.99, "r²SCAN-D4": 9.88, "B2GP-PLYP-D3(BJ)": 10.26}, "agreement": "They agree on its sign, and span 0.38 eV (4% of ωB97M-V's).", "of_which_eV": {"zero-point": -0.09, "spin–orbit": -0.07}, "dissociation_energy_of_Ga(C5Me5)⁺_into_these_in_ωB97M-V_eV": 3.02}, {"dissociative attachment": "e⁻ + Ga(C5Me5) → Ga⁻ + C5Me5", "eV": {"ωB97M-V": 3.16, "PBE0-D3(BJ)": 2.96, "r²SCAN-D4": 2.86, "B2GP-PLYP-D3(BJ)": 3.37}, "agreement": "They agree on its sign, and span 0.51 eV (16% of ωB97M-V's).", "of_which_eV": {"zero-point": -0.11, "spin–orbit": -0.02}}, {"dissociative attachment": "e⁻ + Ga(C5Me5) → Ga + C5Me5⁻", "eV": {"ωB97M-V": 2.08, "PBE0-D3(BJ)": 2.1, "r²SCAN-D4": 2.12, "B2GP-PLYP-D3(BJ)": 2.23}, "agreement": "They agree on its sign, and span 0.15 eV (7% of ωB97M-V's).", "of_which_eV": {"zero-point": -0.15, "spin–orbit": -0.07}}, {"ion pair": "e⁻ + Ga(C5Me5) → Ga⁺ + C5Me5⁻ + e⁻", "eV": {"ωB97M-V": 7.99, "PBE0-D3(BJ)": 8.13, "r²SCAN-D4": 8.28, "B2GP-PLYP-D3(BJ)": 8.18}, "agreement": "They agree on its sign, and span 0.29 eV (4% of ωB97M-V's).", "of_which_eV": {"zero-point": -0.15, "spin–orbit": 0.0}}]}], "notes": ["In ωB97M-V the lowest dissociative ionisation here is e⁻ + Ga(C5Me5) → Ga⁺ + C5Me5 + 2 e⁻, at 9.25 eV. It's the lowest in the other methods too.", "In ωB97M-V the lowest dissociative attachment here is e⁻ + Ga(C5Me5) → Ga + C5Me5⁻, at 2.08 eV. It's the lowest in the other methods too."]}, "structures": [{"species": "Ga(C5Me5)", "spin": "singlet", "in_ωB97X-D3(BJ)": {"parts": [{"part": "Ga", "count": 1, "Hirshfeld_charge_e": 0.1}, {"part": "C5Me5", "count": 1, "distances_Å": {"Ga–C": [2.362, 2.362, 2.362, 2.362, 2.363]}, "Hirshfeld_charge_e": -0.1}], "zero_point_energy_eV": 6.066, "atoms_Å": "Ga 0.000 0.000 0.000; C 0.743 3.218 0.893; C -0.187 2.062 1.137; C -1.425 1.826 0.466; C -2.026 2.690 -0.608; C -2.019 0.659 1.034; C -3.355 0.078 0.662; C -1.149 0.174 2.057; C -1.410 -1.006 2.951; C -0.017 1.041 2.120; C 1.124 0.934 3.094; H 1.787 2.953 1.118; H 0.705 3.556 -0.153; H 0.478 4.080 1.528; H -2.658 3.482 -0.171; H -1.251 3.183 -1.213; H -2.659 2.105 -1.292; H -4.163 0.524 1.266; H -3.597 0.260 -0.396; H -3.385 -1.010 0.826; H -0.473 -1.480 3.280; H -1.961 -0.702 3.857; H -2.010 -1.775 2.444; H 1.317 -0.111 3.379; H 0.908 1.495 4.020; H 2.056 1.340 2.673"}}, {"species": "Ga(C5Me5)⁺", "spin": "doublet", "⟨S²⟩_in_ωB97M-V": 0.76, "starts_relaxed": {"by the learned potential": 14, "by DFT": 3}, "in_ωB97X-D3(BJ)": {"parts": [{"part": "Ga", "count": 1, "Hirshfeld_charge_e": 0.46, "Hirshfeld_spin": 0.08}, {"part": "C5Me5", "count": 1, "distances_Å": {"Ga–C": [2.685, 2.686, 2.69, 2.698, 2.709]}, "Hirshfeld_charge_e": 0.54, "Hirshfeld_spin": 0.93}], "zero_point_energy_eV": 5.99, "atoms_Å": "Ga 0.000 0.000 0.000; C 0.590 3.464 1.105; C -0.317 2.293 1.361; C -1.590 2.070 0.722; C -2.233 2.949 -0.289; C -2.201 0.853 1.281; C -3.549 0.332 0.879; C -1.361 0.394 2.286; C -1.569 -0.748 3.228; C -0.179 1.307 2.353; C 0.902 1.172 3.371; H 1.604 3.280 1.487; H 0.672 3.688 0.031; H 0.207 4.370 1.603; H -2.970 3.602 0.213; H -1.508 3.602 -0.794; H -2.791 2.368 -1.040; H -4.343 1.019 1.217; H -3.643 0.241 -0.214; H -3.750 -0.653 1.321; H -0.682 -1.399 3.282; H -1.747 -0.368 4.248; H -2.434 -1.361 2.943; H 1.268 0.135 3.438; H 0.506 1.428 4.369; H 1.750 1.838 3.165"}}], "notes_on_the_results": {"doubts": ["Ga(C5Me5)⁺ keeps 1 imaginary mode, of up to 96i cm⁻¹, which pushing the atoms that way didn't remove."]}, "run_times": ["ωB97X-D3(BJ) relaxations of a neutral species, with its vibrations, and its single points in four functionals and with spin–orbit coupling, and its ions at that structure, its Hartree–Fock orbitals and its dipole in small fields, in PySCF (26 atoms): 1,652 s on 16 vCPUs (Intel Xeon).", "search over the ions' shapes, conformers and spins, with the learned potential OrbMol-v2, 2 runs (25 to 26 atoms): 105 to 185 s each on 4 vCPUs (AMD EPYC).", "ωB97X-D3(BJ) relaxations of a cation, with its vibrations, and its single points in four functionals and with spin–orbit coupling, in PySCF (26 atoms): 1,609 s on 16 vCPUs (AMD EPYC).", "ωB97X-D3(BJ) relaxations of an anion, in PySCF (26 atoms): 3,257 s on 16 vCPUs (AMD EPYC).", "ωB97X-D3(BJ) relaxations of a neutral species, with its vibrations, and its single points in four functionals and with spin–orbit coupling, and its ions at that structure, its Hartree–Fock orbitals and its dipole in small fields, in PySCF (1 atoms): 36 s on 4 vCPUs (AMD EPYC).", "ωB97X-D3(BJ) relaxations of a cation, with its vibrations, and its single points in four functionals and with spin–orbit coupling, in PySCF (1 atoms): 10 s on 4 vCPUs (AMD EPYC).", "ωB97X-D3(BJ) relaxations of an anion, with its vibrations, and its single points in four functionals and with spin–orbit coupling, in PySCF (1 atoms): 19 s on 4 vCPUs (AMD EPYC).", "ωB97X-D3(BJ) relaxations of a neutral species, with its vibrations, and its single points in four functionals and with spin–orbit coupling, and its ions at that structure, its Hartree–Fock orbitals and its dipole in small fields, in PySCF (25 atoms): 2,127 s on 8 vCPUs (AMD EPYC).", "ωB97X-D3(BJ) relaxations of a cation, with its vibrations, and its single points in four functionals and with spin–orbit coupling, in PySCF (25 atoms): 1,708 s on 8 vCPUs (AMD EPYC).", "ωB97X-D3(BJ) relaxations of an anion, with its vibrations, and its single points in four functionals and with spin–orbit coupling, in PySCF (25 atoms): 1,566 s on 8 vCPUs (AMD EPYC)."]}